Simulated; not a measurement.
{"formula": "Nd3Te4", "space_group": "I-43d", "property": "relaxed structure and ground state", "method": {"name": "r²SCAN", "program": "our DFT code", "spin_orbit_shift_from": {"band gap": "r²SCAN+SOC in VASP", "formation energy": "r²SCAN+SOC in VASP"}, "in_general": "The crystal is relaxed with density functional theory in our DFT code, a plane-wave PAW code, using r²SCAN, a meta-GGA functional, with spin. DFT starts from a learned potential's guess (PET-MAD or PET-OMat) where that lies near the starting structure, and from the starting structure too where the guess goes far. A few collinear magnetic orders are tried wherever a moment survives, and the relaxation keeps the starting symmetry unless such an order lowers it. All this is at 0 K, for perfectly ordered crystals, without zero-point energy, spin–orbit coupling, a Hubbard U or long-range dispersion forces.", "caveats": ["Holding 4f in the core leaves false steps in formation energy. Beyond La's own error against measurement, our sesquioxides in plain r²SCAN are bound too weakly by 0.4 eV for each Pr, 0.25 for Nd and 0.1 for Sm, and too strongly by up to 0.1 for Tb to Er and 0.2 for Tm.", "The steps are smaller in alloys. The energy above competing phases mostly cancels these steps. A frozen 4f shell overstates the lanthanides' contraction. In our r²SCAN tests against measured cells, insulators' volumes were typically 2% too large with Pr or Nd and 1 to 2% too small with Dy to Tm, against 0.5% too large with Y, La or Lu.", "Our PAW files hold the 4f electrons of Nd in the core, as those of a trivalent ion, so its 4f moments and levels are left out unless a method treats that shell by name."]}, "notes": ["Nd is calculated as trivalent, with its 4f electrons held in the core, so their moment and levels are left out. Its PAW file is pslibrary's, regenerated by Quantum ESPRESSO 7.5's atomic code with an added f projector that was set by agreement with VASP.", "Holding 4f in the core leaves false steps in formation energy. Beyond La's own error against measurement, our sesquioxides in plain r²SCAN are bound too weakly by 0.4 eV for each Pr, 0.25 for Nd and 0.1 for Sm, and too strongly by up to 0.1 for Tb to Er and 0.2 for Tm. Gd's and Lu's, with 4f in the valence, are 0.15 and 0.2 too weak on that scale. The steps are smaller in alloys. The energy above competing phases mostly cancels these steps. A frozen 4f shell overstates the lanthanides' contraction. In our r²SCAN tests against measured cells, insulators' volumes were typically 2% too large with Pr or Nd and 1 to 2% too small with Dy to Tm, against 0.5% too large with Y, La or Lu."], "values": {"volume_Å3_per_atom": 31.18, "density_g_per_cm3": 7.17, "formation_energy_eV_per_atom": -1.677, "band_gap_eV": 0.0, "formation_energy_with_spin_orbit_eV_per_atom": -1.661, "band_gap_with_spin_orbit_eV": 0.0, "magnetic_order_without_4f_moments": "none"}, "structure": {"cell": {"a": 9.558}, "sites": [["Nd", "12a", 0.375, 0, 0.25], ["Te", "16c", 0.0736, 0.0736, 0.0736]], "relaxed_in": "r²SCAN", "starting_structure": "a measured one from the Crystallography Open Database", "before_relaxation": {"space_group": "I-43d", "cell": {"a": 9.43}, "sites": [["Nd", "12a", 0.375, 0, 0.25], ["Te", "16c", 0.083, 0.083, 0.083]]}}, "measured": ["Measured at an unlisted temperature: a = 9.430 Å (Inorganic Materials (USSR) 2, 1506, 1966; COD 1539507). The relaxed volume is 4.1% larger. In the measured cell, the relaxed fractional coordinates put every atom within 0.16 Å of its measured place."], "notes_on_the_results": {"notes": ["Relaxed Nd₃Te₄: space group I-43d, 14 atoms in the primitive cell, 31.18 Å³ per atom, 7.17 g/cm³", "Neighbours: Nd has 8 Te (4 at 3.21 and 4 at 3.41 Å). Te has 6 Nd (3 at 3.21 and 3 at 3.41 Å).", "Formation energy: −1.677 eV per atom, from double hcp Nd (space group P6_3/mmc) and trigonal Te (space group P3_121).", "Magnetism: no moments. No lower state came from starting with parallel or opposed spins. Nd's 4f moment is left out, since its 4f electrons are held in the core.", "Band gap (r²SCAN): none, so it is a metal. The density of states at the Fermi level, averaged over about 0.1 eV, is 0.69 per eV per atom.", "In VASP's r²SCAN it is a metal with spin–orbit coupling and without it. The coupling hardly changes the density of states at the Fermi level.", "In VASP's r²SCAN the coupling raises the formation energy by 0.016 eV per atom, which would take the value in our DFT code's r²SCAN to −1.661."]}, "run_times": {"this_calculation": ["Our DFT code, r²SCAN single point, 8 runs (14 atoms): from 17 s (108 k-points, light settings) to 38 s (5×5×5 k-mesh, spin-polarised, light settings) on 4 vCPUs (AMD EPYC), summing to 3.3 min.", "Our DFT code, r²SCAN single point, 4 runs (spin-polarised, light settings): from 10 s (14 atoms, 5×5×5 k-mesh) to 44 s (28 atoms, 64 k-points) on 16 vCPUs, summing to 1.7 min.", "Our DFT code, r²SCAN relaxation (14 atoms, 5×5×5 k-mesh, 5 steps): 9 s on 16 vCPUs (AMD EPYC).", "Our DFT code, r²SCAN single point with band energies (14 atoms, 5×5×5 k-mesh, bands at 29 k-points): 7 s on 16 vCPUs (AMD EPYC)."]}}